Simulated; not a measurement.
{"formula": "Dy5Ge3C", "space_group": "P6_3/mcm", "property": "optical response and colour of a metal", "method": {"name": "r²SCAN", "program": "our DFT code", "known_error": "In our tests on 21 metals, its reflectance near 633 nm missed the measured one by 4 percentage points in the median, but by 19 to 28 in copper, TiN and AuAl₂, and in an earlier test by 38 in VN."}, "notes": ["The spectrum is that of independent particles, without local fields or spin–orbit coupling. The free electrons' damping isn't calculated, but taken as 0.1 eV. The transitions between bands are smeared by 0.1 eV, and their lifetimes, which would smooth peaks and dips, are left out.", "A reflectance is a flat surface's at normal incidence, and the colour is that of its mirror reflection in daylight. They and ε are means over polarisations. The film is free-standing and has that mean ε, and the sunlight is AM1.5G. The sphere is far smaller than the wavelength, and a value for a range is a mean over photon energy. The dip is the lowest clear local minimum from 390 to 750 nm, and its place is only rough.", "The 4f electrons of Dy are held in the core, so every transition from or to them is missing.", "The lowest plasmon is taken as the first energy at which ε₁ rises through zero with an ε₂ under 2, or under 5 if that zero is sharp. The strongest peak of energy loss can lie far higher. Over 8 eV ε₁ often grazes zero, so the plasmon can be many eV wide, and another zero could have counted. Its energy hasn't been tested against measurement.", "The remaining notes are on the crystal's structure and ground state.", "Dy is calculated as trivalent, with its 4f electrons held in the core, so their moment and levels are left out. Its PAW file is pslibrary's, regenerated with an added f projector that was set by agreement with VASP."], "structure": {"cell": {"a": 8.452, "c": 6.493}, "sites": [["Dy", "4d", "1/3", "2/3", 0], ["Dy", "6g", 0.2204, 0, 0.25], ["Ge", "6g", 0.5894, 0, 0.25], ["C", "2b", 0, 0, 0]], "relaxed_in": "r²SCAN", "starting_structure": "a calculated one from the Materials Project"}, "values": {"unscreened_plasma_energy_of_free_electrons_eV": 1.91, "least_unscreened_plasma_energy_over_polarisations_eV": 1.11, "polarisation_of_plasmon_and_onset": "along c", "lowest_plasmon_eV": 15.4, "interband_onset_eV": null, "reflectance_percent": {"450 nm": 42, "550 nm": 44, "633 nm": 41, "650 nm": 40}, "permittivity_at_633_nm": {"ε1": 7.0, "ε2": 13}, "dip_in_reflectance": {"wavelength_nm": 660, "reflectance_percent": 40}, "interband_ε2": {"0.5 eV": 25, "0.75 eV": 16, "1 eV": 25, "1.25 eV": 26, "1.5 eV": 16, "2 eV": 13, "3 eV": 11, "5 eV": 10}, "colour_CIELAB": {"L*": 72, "a*": -6, "b*": 1, "C*": 6}, "sunlight_absorbed_by_an_opaque_piece_percent": 53, "daylight_through_a_10_nm_film_percent": 29, "width_of_hyperbolic_range_eV": 0.0, "absorption_of_a_small_sphere_in_water_um2_per_um3": {"400 to 700 nm": 15, "700 to 1350 nm": 6.4}, "mean_interband_ε2_from_800_to_2500_nm": 22}, "ground_state": {"method": "r²SCAN", "program": "our DFT code", "energy_above_hull_meV_per_atom": 29, "magnetic_order_without_4f_moments": "none"}, "notes_on_the_results": {"notes": ["The free electrons' plasma energy is 1.91 eV (1.1 across c and 2.9 along c). The plasmon is given for light polarised along c, where the crystal conducts best. That polarisation's ε₁ first rises through zero at 0.73 eV, but with an ε₂ of 16 that is too damped to count as a plasmon. The lowest zero that is sharp, or has little loss, is the plasmon at 15.40 eV.", "Up to 8 eV, the mean ε₂ of the transitions between bands has local peaks of 29 at 1.1 eV, 18 at 2.4 eV and 10 at 5.2 eV. For light polarised along c, the ε₂ of the transitions between bands is already over 1 at 0.3 eV, the lowest energy that is looked at, so no onset is given. A clear window, in which it stays under 1 just above the plasmon, is looked for only where the plasmon lies under 5 eV.", "At 633 nm, depending on the polarisation, it reflects 39% across c and 43% along c, a contrast of 4 points.", "The absorption of a small sphere of it in water has no strong, clear peak between 0.5 and 5 eV, but rises to 42 μm² per μm³ by 5 eV. The sphere's plasmon needs ε₁ near −3.5 and a small ε₂.", "From 2.41 eV to 3.02 eV, ε₁ is negative for one polarisation and positive for another, and that is the widest of several such stretches. But to count as hyperbolic it has to be larger in size than ε₂ in both, and no such range is 0.05 eV wide. Within that stretch it comes nearest at 2.57 eV, where ε is 3.2 + 13i across c and −3.7 + 14i along c."]}, "run_times": {"this_property": ["Our DFT code, r²SCAN single point with independent-particle optics (18 atoms, 175 k-points, 163 empty bands): 37 min on 4 vCPUs (AMD EPYC)."]}}